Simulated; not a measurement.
{"formula": "AuI", "space_group": "P4_2/ncm", "property": "relaxed structure and ground state", "method": {"name": "PBE", "program": "VASP 6.6.1", "in_general": "The crystal is relaxed with density functional theory in VASP, a plane-wave PAW code, using PBE, a GGA functional, with spin. DFT starts from a learned potential's guess (PET-MAD or PET-OMat) where that lies near the starting structure, and from the starting structure too where the guess goes far. A few collinear magnetic orders are tried wherever a moment survives, and the relaxation keeps the starting symmetry unless such an order lowers it. All this is at 0 K, for perfectly ordered crystals, without zero-point energy, spin–orbit coupling, a Hubbard U or long-range dispersion forces. VASP gives the energies, forces and stresses, and our own optimiser moves the atoms and the cell, with the stress corrected for the finite cutoff.", "caveats": ["Spin–orbit coupling, which is left out, may narrow this gap. In our tests on 207 iodides, pooled over methods from PBE and r²SCAN to hybrids and G₀W₀, it took 0.2 eV off the gap in the median, and up to 0.5."]}, "caution": "Some of these results are doubtful; see the notes after them.", "values": {"volume_Å3_per_atom": 39.48, "density_g_per_cm3": 6.81, "formation_energy_eV_per_atom": -0.076, "band_gap_eV": 2.16, "least_direct_gap_eV": 2.16, "magnetic_order": "none"}, "structure": {"origin_choice": 2, "cell": {"a": 4.641, "c": 14.664}, "sites": [["Au", "4c", 0, 0, 0.5], ["I", "4e", 0.25, 0.25, 0.1389]], "relaxed_in": "PBE", "starting_structure": "a measured one from the Crystallography Open Database", "before_relaxation": {"space_group": "P4_2/ncm", "origin_choice": 2, "cell": {"a": 4.35, "c": 13.73}, "sites": [["Au", "4c", 0, 0, 0.5], ["I", "4e", 0.25, 0.25, 0.153]]}}, "measured": ["Measured at an unlisted temperature: a = 4.350 Å and c = 13.730 Å (Wyckoff, Crystal Structures, volume 1, 1963; COD 9008986). The relaxed volume is 21.6% larger. In the measured cell, the relaxed fractional coordinates put every atom within 0.20 Å of its measured place."], "notes_on_the_results": {"notes": ["Relaxed AuI: space group P4_2/ncm, 8 atoms in the primitive cell, 39.48 Å³ per atom, 6.81 g/cm³", "Neighbours: Au has 2 I at 2.62 Å (180° apart) and 4 Au at 3.28 Å. I has 2 Au at 2.62 Å (78° apart).", "The strongest bonds, judged by their lengths, form chains, and the shortest contact between those is Au–Au at 3.28 Å.", "Formation energy: −0.076 eV per atom, from fcc Au (space group Fm-3m) and solid I₂ (space group Cmce).", "Magnetism: no moments survive from a start with parallel spins.", "Band gap (PBE): 2.16 eV, direct, at Γ. Spin–orbit coupling, which is left out, may narrow this gap. In our tests on 207 iodides, pooled over methods from PBE and r²SCAN to hybrids and G₀W₀, it took 0.2 eV off the gap in the median, and up to 0.5."], "on_the_method": {"caveats": ["Its layers, chains or molecules are all but unbound in this functional, so its volume probably depends on where the relaxation stopped."]}}, "run_times": {"this_calculation": ["VASP, PBE single point (8 atoms, 18 k-points, spin-polarised, light settings): 47 s on 16 vCPUs (AMD EPYC).", "The learned potential PET-OMat, finite-difference Hessian to precondition DFT's relaxation, 3 runs (8 atoms): 7 to 11 s each on 4 vCPUs, summing to 26 s.", "VASP, PBE relaxation, 3 runs (8 atoms): from 96 s (16 k-points, 5 steps) to 2.9 min (18 k-points, 7 steps) on 16 vCPUs (AMD EPYC), summing to 7.4 min.", "VASP, PBE single point with band energies (8 atoms, 32 k-points, bands at 100 k-points): 2.0 min on 16 vCPUs (Intel Xeon).", "Together these used 2.7 vCPU-hours."]}}